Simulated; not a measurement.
{"formula": "V3O5", "space_group": "P2/c", "property": "surface energy and band edges", "of": {"face": "(1 0 -1)", "terminations": ["O, with V at 0.36 Å and O at 0.73 Å beneath it as cut", "O, with V at 0.38 Å and O at 0.56 Å beneath it as cut"]}, "method": {"name": "r²SCAN+U (U = 1 eV on V) on a slab", "program": "dft"}, "notes": ["The cut breaks 19.6 V–O (1.95 to 2.19 Å) bonds per nm², for the two new faces together.", "The slab's two sides differ, so its energy and stress are their means, and any pair of numbers is in the order of the terminations.", "In the slab, the orbitals that have a U started from the crystal's own filling. The free atoms were slightly shaken. The outer ions' other fillings weren't searched, and one may lie lower.", "The slab is bare and stoichiometric. A learned potential (PET-OMat) chose its cut and starting positions, from which r²SCAN+U relaxed it, with its middle held.", "The remaining notes are on the crystal's structure and ground state.", "In our tests on oxides, the gap in r²SCAN with a U missed measured ones by 0.5 eV on average, and was about as often too wide as too narrow.", "r²SCAN+U can choose the wrong magnetic order, or give one to a crystal that really has none."], "caution": "Some of these results are doubtful; see the notes after them.", "structure": {"cell": {"a": 9.862, "b": 5.083, "c": 6.96, "beta": 109.14}, "sites": [["V", "2a", 0, 0, 0], ["V", "2b", 0.5, 0.5, 0], ["V", "4g", 0.1301, 0.495, 0.4082], ["V", "4g", 0.3662, 0.0032, 0.0916], ["O", "2e", 0, 0.1853, 0.25], ["O", "2f", 0.5, 0.2951, 0.25], ["O", "4g", 0.0781, 0.3413, 0.6357], ["O", "4g", 0.1992, 0.15, 0.0345], ["O", "4g", 0.3142, 0.3404, 0.4777], ["O", "4g", 0.4181, 0.1509, 0.863]], "relaxed_in": "r²SCAN+U (U = 1 eV on V)", "starting_structure": "a measured one from the Crystallography Open Database", "slab": {"atoms": 64, "thickness_A": 12.9, "surface_cell": {"a": 5.08, "b": 10.03, "gamma": 90.0}}}, "values": {"mean_surface_energy_J_per_m2": null, "ionisation_energy_eV": null, "electron_affinity_eV": null}, "ground_state": {"method": "r²SCAN+U", "program": "dft", "energy_above_hull_meV_per_atom": 0, "magnetic_order": "ferromagnetic"}, "notes_on_the_results": {"notes": ["The slab, or the cell that it's set against, may not have kept the crystal's state of spins and orbitals. So its figures are unreliable, and none is given as a value."], "on_the_method": {"known_error": "None applies, since it gives no value."}}, "run_times": {"this_property": ["The learned potential PET-OMat, first guess at the structure, which DFT may not use (32 atoms): 11 s on 4 vCPUs (AMD EPYC).", "The learned potential PET-OMat, screening and relaxations of candidate slabs, 4 runs: from 83 s (at most 96 atoms, 1 face) to 7.4 min (at most 96 atoms, 12 faces) on 16 vCPUs, summing to 15 min.", "r²SCAN+U single point, 19 runs (spin-polarised): from 21 s (32 atoms, 108 k-points) to 15 min (96 atoms, 30 k-points, cell with vacuum) on 16 vCPUs (AMD EPYC), summing to 86 min.", "r²SCAN+U single point, 3 runs (96 atoms, spin-polarised, cell with vacuum): from 7.2 min (66 k-points) to 19 min (88 k-points) on 32 vCPUs (AMD EPYC), summing to 38 min.", "r²SCAN+U relaxation in a fixed cell, 11 runs (spin-polarised): from 2.6 min (32 atoms, 108 k-points, 6 steps) to 8.8 min (64 atoms, 48 k-points, cell with vacuum, 5 steps) on 16 vCPUs (AMD EPYC), summing to 61 min.", "r²SCAN+U relaxation in a fixed cell, 2 runs (spin-polarised): 8.3 min (32 atoms, 660 k-points, 7 steps) and 12 min (96 atoms, 32 k-points, cell with vacuum, 9 steps) on 32 vCPUs (AMD EPYC).", "r²SCAN+U single point with band energies (96 atoms, 66 k-points, bands at 22 k-points, spin-polarised, cell with vacuum): 9.1 min on 32 vCPUs (AMD EPYC).", "r²SCAN+U single point with band energies, 3 runs (spin-polarised): from 9 s (32 atoms, 24 k-points, bands at 1 k-point) to 6.8 min (96 atoms, 18 k-points, bands at 22 k-points, cell with vacuum) on 16 vCPUs (AMD EPYC), summing to 7.3 min.", "HSE06 single point with band energies (32 atoms, 24 k-points, bands at 3 k-points, spin-polarised): 2.3 min on 16 vCPUs (AMD EPYC).", "HSE06 single point, unfinished, 2 runs (64 atoms, spin-polarised, cell with vacuum): 10 h (12 k-points) and 20 h (8 k-points) on 16 vCPUs (AMD EPYC).", "HSE06 single point, with its SCF unconverged (64 atoms, 8 k-points, spin-polarised, cell with vacuum): 14 min on 16 vCPUs (AMD EPYC).", "Together these used 566 vCPU-hours.", "These runs were for 6 cuts of its faces together."]}}